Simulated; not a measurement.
{"formula": "Ca2Al2SiO7", "space_group": "P-42_1m", "property": "band gap", "method": {"name": "HSE06, without phonons or spin–orbit coupling, but for the values that name the coupling", "program": "dft"}, "notes": ["The remaining notes are on the crystal's structure and ground state.", "A real form can lie above another if it is made at high pressure or temperature. DFT can also misrank two forms, as r²SCAN puts rutile above anatase, and hcp Co above bcc."], "structure": {"cell": {"a": 7.605, "c": 5.121}, "sites": [["Ca", "4e", 0.1555, 0.6555, 0.4847], ["Al", "4e", 0.3556, 0.8556, 0.0262], ["Si", "2a", 0, 0, 0], ["O", "2c", 0, 0.5, 0.822], ["O", "4e", 0.3549, 0.8549, 0.6915], ["O", "8f", 0.0932, 0.151, 0.8213]], "relaxed_in": "r²SCAN", "starting_structure": "a calculated one from the Alexandria database"}, "values": {"band_gap_eV": 6.09, "gap_type": "indirect", "valence_top_at": "Z", "conduction_bottom_at": "Γ", "least_direct_gap_eV": 6.35, "least_direct_gap_at": "Γ", "band_gap_with_spin_orbit_eV": 6.09}, "measured": ["Measured: optical gap 5.74 eV (tetragonal, powder, host absorption edge, undoped, diffuse reflectance)."], "ground_state": {"method": "r²SCAN", "program": "dft", "energy_above_hull_meV_per_atom": 23, "band_gap_eV": 5.08, "magnetic_order": "none"}, "notes_on_the_results": {"notes": ["Spin–orbit coupling doesn't change the gap in r²SCAN on this structure, and so is taken not to change HSE06's.", "The remaining notes are on the crystal's structure and ground state.", "The crystal lies 23 meV per atom above another structure of this formula, one from the Materials Project in space group P2_1."], "on_the_method": {"known_error": "In our tests on 19 crystals other than halides to which it gave over 6 eV, HSE06 missed the measured gap, mostly an edge of absorption, by 0.65 eV on average, and was usually too narrow."}}, "run_times": {"this_property": ["HSE06 single point (24 atoms, 16 k-points): 14 s on 16 vCPUs (AMD EPYC).", "r²SCAN+SOC single point with band energies (24 atoms, 45 k-points, with a search for the band edges over many further k-points): 60 s on 16 vCPUs (AMD EPYC).", "Together these used 20 vCPU-minutes.", "Of these, the runs added for a study of the band edges with spin–orbit coupling (methods run: r²SCAN+SOC) used 16 vCPU-minutes.", "A calculation may also rest on runs that weren't added for it."]}}